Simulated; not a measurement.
{"formula": "C7H8N4S", "space_group": "P2_1", "property": "Bader charges", "method": {"name": "r²SCAN+rVV10, with Bader's analysis of the density", "program": "our DFT code", "known_error": "In our tests on over 100 crystals, our DFT code's and VASP's mean charges of an element differed by 0.01 e in the median, and by about 0.3 e at most, in perchlorates, where our DFT code's match a calculation with all the electrons."}, "notes": ["Sites are numbered by element in the order of the structure's list, and are given only where an element's atoms differ by 0.05 e or more.", "A Bader charge is not an oxidation state: in a salt it's usually smaller, and in an alloy it also counts how the atoms share the space.", "Our own script averages the atoms' charges, and gives any maximum of the density on a bond between two like atoms of a non-metal or metalloid to those atoms.", "The remaining notes are on the crystal's structure and ground state.", "In a crystal of molecules, the gap in r²SCAN+rVV10 was typically 35 to 45% narrower than by G₀W₀ in our tests."], "values": {"mean_charges_e": {"C": 0.47, "H": 0.12, "N": -1.06, "S": 0.0}, "charges_of_unlike_sites_e": {"C1": 1.17, "C2": -0.02, "C3": 1.04, "C4": 0.15, "C5": 0.38, "C6": 0.01, "C7": 0.54, "H1": 0.49, "H2": 0.04, "H3": 0.16, "H4": 0.02, "H5": 0.07, "H6": 0.14, "H7": 0.02, "H8": 0.04, "N1": -1.31, "N2": -1.33, "N3": -0.89, "N4": -0.72}, "mean_basin_volumes_Å3": {"C": 8.7, "H": 6.0, "N": 13.8, "S": 28.6}}, "structure": {"cell": {"a": 4.23, "b": 5.436, "c": 17.138, "beta": 90.97}, "sites": [["C", "2a", 0.036, 0, 0.3537], ["C", "2a", 0.2195, 0.3672, 0.9477], ["C", "2a", 0.2678, 0.3618, 0.7427], ["C", "2a", 0.2757, 0.135, 0.621], ["C", "2a", 0.3597, 0.509, 0.8802], ["C", "2a", 0.3817, 0.1619, 0.6991], ["C", "2a", 0.4112, 0.5369, 0.249], ["H", "2a", 0.027, 0.8161, 0.4565], ["H", "2a", -0.0083, 0.2899, 0.9297], ["H", "2a", 0.207, 0.1249, 0.3804], ["H", "2a", 0.1876, 0.4864, 0.9981], ["H", "2a", 0.2039, 0.6562, 0.8596], ["H", "2a", 0.2706, 0.3733, 0.2581], ["H", "2a", 0.3751, 0.2158, 0.9647], ["H", "2a", 0.413, 0.0922, 0.1039], ["N", "2a", 0.057, 0.533, 0.7186], ["N", "2a", 0.0636, 0.3155, 0.5994], ["N", "2a", 0.4068, 0.3485, 0.8137], ["N", "2a", 0.398, 0.6498, 0.1805], ["S", "2a", 0.3878, 0.9169, 0.5581]], "relaxed_in": "r²SCAN+rVV10", "starting_structure": "a measured one from the Crystallography Open Database"}, "ground_state": {"method": "r²SCAN+rVV10", "program": "our DFT code", "energy_above_hull_meV_per_atom": 191, "magnetic_order": "none"}, "notes_on_the_results": {"notes": ["The basins leave out 2% of the cell, where the density is under 0.001 electrons per bohr³.", "The remaining notes are on the crystal's structure and ground state.", "Its volume ends 6% smaller than in the measured structure from which it began. The calculation leaves out thermal and zero-point expansion."]}, "run_times": {"this_property": ["Our DFT code, r²SCAN+rVV10 single point with Bader charges (40 atoms, 112 k-points): 33 s on 16 vCPUs (AMD EPYC)."]}}